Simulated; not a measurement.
{"formula": "V5Ge3", "space_group": "I4/mcm", "property": "a structure, formation energy and energy above competing phases from up to four learned potentials", "method": {"name": "a look by learned potentials, starting from the crystal as relaxed in r²SCAN", "program": "UPET 0.3.1; MACE 0.3.16; ASE 3.30", "run_in": "the learned potential PET-OMATPES", "as_run": ["Learned potentials relaxed the crystal again, with its symmetry kept, so the structure and all values here come from their relaxations and not from DFT's. They give no moments and no gap. This is PET-OMATPES's structure."], "in_general": "Up to four learned potentials, and not DFT, relax the crystal, its elements and its likeliest competing phases: PET-MAD 1.6 and PET-OMATPES, which learned r²SCAN, and PET-OMat and MACE-MPA-0, which learned PBE. The first that suits it gives the values. None has dispersion or tells magnetic orders apart. For nine in ten dense, nonmagnetic crystals, volume was within 1% of r²SCAN's, and energy above competing phases within 25 meV per atom. ASE relaxes each structure, and our own scripts compare their energies. A gas is taken as a solid, with a fixed correction to r²SCAN's gas in the potentials that learned that functional."}, "notes": ["potential | learned from | space group | volume (Å³ per atom) | formation energy (eV per atom) | height above the lowest mixture (meV per atom) | height above the formula's lowest other listed structure (meV per atom)", "Fixed settings of the potentials' relaxations of a crystal and its competing phases, unless a run says otherwise: BFGS moves the atoms and the cell together, in steps of up to 0.15 Å, until the forces are under 0.003 eV/Å or ten energies in a row lie within 0.04 meV per atom. It stops after 300 steps, or fewer in a cell of over 20 atoms, and has then settled only if its energy moved by under 2 meV per atom in the last fifth of those steps."], "values": {"volume_in_a_learned_potential_at_its_own_relaxed_structure_in_Å³_per_atom": 13.62, "formation_energy_in_a_learned_potential_at_its_own_relaxed_structures_in_eV_per_atom": -0.423, "energy_above_competing_phases_in_a_learned_potential_at_its_own_relaxed_structures_in_meV_per_atom": -34}, "structure": {"cell": {"a": 9.584, "c": 4.824}, "sites": [["V", "4b", 0, 0.5, 0.25], ["V", "16k", 0.0763, 0.228, 0], ["Ge", "4a", 0, 0, 0.25], ["Ge", "8h", 0.165, 0.665, 0]], "relaxed_in": "r²SCAN", "starting_structure": "a calculated one from the Materials Project"}, "notes_on_the_results": {"notes": ["Learned potentials relaxed the crystal again, with its symmetry kept, so the structure and all values here come from their relaxations and not from DFT's. They give no moments and no gap. This is PET-OMATPES's structure.", "Relaxed V₅Ge₃: space group I4/mcm, 16 atoms in the primitive cell, 13.62 Å³ per atom, 7.20 g/cm³", "{\"group\": \"I4/mcm\", \"cell\": {\"a\": 9.529, \"c\": 4.799}, \"sites\": [[\"V\", \"4b\", 0, 0.5, 0.25], [\"V\", \"16k\", 0.0752, 0.2286, 0], [\"Ge\", \"4a\", 0, 0, 0.25], [\"Ge\", \"8h\", 0.166, 0.666, 0]]}", "Neighbours: V1 has 10 V (2 at 2.40 and 8 at 2.94 Å) and 4 Ge at 2.54 Å. V2 has 6 Ge at 2.51 to 2.74 Å and 9 V at 2.64 to 3.24 Å. Ge1 has 2 Ge at 2.40 Å and 8 V at 2.59 Å. Ge2 has 10 V (2 at 2.51, 4 at 2.54 and 4 at 2.74 Å).", "PET-OMATPES | r²SCAN | I4/mcm | 13.62 | −0.423 | −34 | −40", "PET-OMat | PBE | I4/mcm | 13.94 | −0.367 | −24 | −53", "MACE-MPA-0 | PBE | I4/mcm | 13.78 | −0.354 | −24 | −41", "Each potential's energies are on its own scale. It relaxed the elements too, and the listed phases that were likeliest to compete: 5 compounds of other formulas and one other structure of this formula. In PET-OMATPES the energy above these competing phases is −34 meV per atom, which is the height above the mixture.", "PET-MAD is left out, since it learned from calculations without spin. Given the above, the following numbers count as no result, and can be far off. PET-MAD gave a volume of 13.67 Å³ per atom, a formation energy of −0.413 eV per atom, a height of −34 meV per atom above the lowest mixture and a height of −68 meV per atom above the formula's lowest other listed structure.", "In each potential, the lowest mixture is 73% V₁₁Ge₈ (from the Materials Project, space group Pnma) and 27% V₃Ge (from the Materials Project, space group Pm-3n), by atoms. In each potential, the formula's lowest other listed structure is V₅Ge₃ (from the Materials Project, space group P6_3/mcm).", "Relaxing the crystal took 10 steps in PET-OMATPES (from PET-OMat's result), 9 steps in PET-OMat and 11 steps in MACE-MPA-0."]}, "run_times": {"this_calculation": ["The learned potentials MACE-MPA-0, PET-MAD, PET-OMat and PET-OMATPES, relaxation in each, 11 runs: from 19 s (1 atom) to 80 s (76 atoms) on 4 vCPUs, summing to 6.5 min."]}}